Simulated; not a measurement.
{"subject": "A step of wet etching: the Si–O bond of Si(OSiH₃)F₂–OSiH₃, attacked in water by H₂F₃⁻, with 3 further water molecules", "context": "The cluster is a free molecule that stands for one site of SiO₂, with no lattice to hold it. The etchant is met in concentrated HF. Clusters and etchants are crossed systematically, so this needn't be a workable etch, and one step's rate isn't a film's etch rate.", "cluster_smiles": "F[Si:1](F)(O[SiH3])[O:2][SiH3]", "etchant_smiles": "[F-:3].F.F", "numbered_atoms": "1 is the centre, 2 leaves it, and 3 or an atom like it attacks. Protons on N, O, S and halogens are free to move, so the names are of the starting forms.", "total_charge": -1, "method": {"search": "A learned potential (OrbMol-v2), with a correction for the solvent that we fitted to DFT, searched at random for the complexes, intermediates and saddles, with protons passing directly or by way of the other molecules. It kept only paths on which the named etchant breaks the named bond, though a water may bind the centre too, and which leave the cluster's other bonds whole. So an attack by another of the molecules, on another bond or on a capping group may be faster. Most of that search ran on a quicker network that we taught to copy the potential, which then refined the lowest. All structures are closed shells, so no path by way of radicals, or of the solid's own electrons and holes, was searched.", "structures_and_vibrations": "B3LYP-D4 in PySCF, in a C-PCM continuum of water with SMD's radii (but at least 2 Å for metals), then converged the lowest candidates, followed each saddle downhill to both its ends by relaxations in short steps, and gave the vibrations, by differences of its forces. Its basis is def2-SVP on H to F, and def2-TZVP on heavier atoms without the main groups' f functions, with diffuse functions on N, chalcogens and halogens. Every structure, vibration and energy here is from DFT or beyond. ", "energies": "Final energies are single points by PySCF, in the def2-TZVPD basis with density fitting, in SMD's continuum of water at 25 °C, with SMD18's radii for Br and I and at least 2 Å for each metal. Elements past Kr have def2's scalar-relativistic core potentials, and there is no other relativity, no spin–orbit coupling and no counterpoise correction. The second continuum is C-PCM, with 1.2 times the van der Waals radii (1.32 Å for H, and at least 2.4 Å for metals) and no surface tensions. The values in a vacuum are on the same structures. There most ions with two or more negative charges don't bind their last electrons, which only the basis holds in. CCSD(T) is a composite estimate of its basis limit in a vacuum, with ωB97M-V's solvation energy added: Hartree–Fock in quadruple zeta, MP2's correlation extrapolated from triple and quadruple zeta (both by PySCF), and Psi4's DLPNO-CCSD(T) less its local MP2 in triple zeta, with its normal cut-offs, but for a tight one on pairs and looser ones on triples. The bases are jun-cc-pV(n+d)Z for H, B to F and Al to Cl, cc-pwCVnZ for the d block, and aug-cc-pwCVnZ less its highest diffuse shell for the heavier p block, with core potentials from Cu on. The d block's outer cores and the heavier p block's d shells are correlated, and other cores are frozen. On 14 small reactions of ours, the local approximation was 0.014 eV (0.6% of their mean size) from canonical CCSD(T) on average, and at most 0.04 eV (3%), and bound every complex a little too weakly.", "charges_and_bond_orders": "Charges, Wiberg's bond orders (both in intrinsic atomic orbitals) and frontier levels are ωB97M-V's in SMD. Atoms are numbered by their lines in that point's own structure, and angles are in degrees.", "free_energies": "A free energy adds to each method's energy the zero-point and thermal terms of a rigid rotor and harmonic oscillator, with Grimme's free-rotor entropy for soft modes, at 1 mol/L. Each state is the lowest arrangement that was found for it, with no symmetry number or entropy of conformers, so values are for one bond. Changes of conformer and of hydrogen bonds, the moves of protons away from an intermediate's centre or within the reactants' and products' complexes, and a metal's uptake of water are all taken to be fast.", "barriers_and_rates": "The barrier is the largest rise in free energy along the path, from the separate reactants, their complex, or any intermediate that is reached before that rise's top. B3LYP-D4, with estimated thermal terms, judges which minima off the path are so reached. But where such a minimum seemed deep enough to raise the barrier, and its way in lay within about 30 kJ/mol of that top, ωB97M-V at 25 °C settles it for all methods. Every method's barrier is along the path that is lowest by ωB97M-V, which needn't be its own lowest. Rates are Eyring's, with no tunnelling or recrossing. The continuum is that of pure water at 25 °C at every temperature, which is a rough stand-in for a hot or concentrated bath, and its own entropy is counted in the energy. Bringing molecules together costs a gas's entropy here, so a barrier from the separate reactants probably grows too fast with temperature, by roughly 15 kJ/mol in 100 K, and these rates give no reliable activation energy."}, "known_errors": "These calculations missed their check against measurements, in every method. On 31 measured rates of molecules in water, ωB97M-V's barriers are 13 kJ/mol (17%) off on average, which is over a hundredfold in rate. It orders 49 of 53 clearly different pairs of molecules' rates rightly, but its differences are about as far off as the measured ones are large. Against 19 etch rates of Si, Ge and their compounds, each taken as one site's barrier, it's 27 kJ/mol (30%) off, and orders only 16 of 21 clear pairs rightly, so it doesn't predict selectivities. Its 22 activation energies are 30 kJ/mol (51%) too low on average. No molecule tested an oxidation, fluoride's attack on Si, or any bond of Si or Ge but Si–O, and nothing tested HfO₂, ZrO₂, a low-k film or any III–V compound but AlN. For Si–O bonds, ωB97M-V's barriers are 13 kJ/mol (19%) too high on average for four methylsiloxanes with H₃O⁺ and OH⁻, but 30 (30%) too low against six etch rates of silica. In our own tests, three new searches in place of the one, with an earlier and less thorough way of following them up, moved 102 barriers by 4 kJ/mol (6%) on average, 13 of them by over 10, and by at most 26. Converging and vibrating the structures again in a triple-zeta basis on every atom moved 21 smaller cases' barriers by 1.2 kJ/mol (1.4%) on average, and by at most 4. The forces leave out the grid's response. Adding it, on a finer grid, moved 34 structures' free energies by 0.3 kJ/mol on average (0.4% of a typical barrier), and by at most 3.", "separate_reactants": {"about": "The zero of every level is the cluster alone at 1 mol/L, and the etchant together with its waters at 1 mol/L, each in the continuum.", "cluster": {"centre": "Si2", "centre's_charge": 2.09, "centre's_neighbours": [{"atoms": "Si2–O6", "group": "O(Si), which leaves", "length_ang": 1.59, "bond_order": 0.78, "charge": -1.02, "hydrogen_bonds_accepted": 0}, {"atoms": "Si2–F1", "group": "F", "length_ang": 1.597, "bond_order": 0.64, "charge": -0.58, "hydrogen_bonds_accepted": 0, "angle_from_the_leaving_atom": 109}, {"atoms": "Si2–F3", "group": "F", "length_ang": 1.596, "bond_order": 0.64, "charge": -0.58, "hydrogen_bonds_accepted": 0, "angle_from_the_leaving_atom": 109}, {"atoms": "Si2–O4", "group": "O(Si)", "length_ang": 1.589, "bond_order": 0.78, "charge": -1.02, "hydrogen_bonds_accepted": 0, "angle_from_the_leaving_atom": 115}], "highest_filled_eV": -11.351, "lowest_empty_eV": 0.655, "imaginary_modes_counted_as_real_per_cm": ["36i"]}, "etchant_with_its_waters": {"molecules": "HF₂⁻ + HF + 3 H₂O", "highest_filled_eV": -11.493}}, "mechanism": "associative: the centre takes a new group, and the bond breaks afterwards", "lowest_path_found": [{"point": "the reactants' complex", "molecules": "Si₃H₆O₂F₂ + HF₂⁻ + HF + 3 H₂O", "free_energy_at_25_C_kJ_per_mol": {"ωB97M-V": 18.1, "PBE0-D3(BJ)": 28.5, "r²SCAN-D4": 16.0, "LC-ωPBE-D3(BJ)": 27.9, "ωB97M-V in C-PCM": 27.0}, "energy_without_thermal_terms_by_ωB97M-V_kJ_per_mol": -50.6, "centre": "Si2", "centre's_charge": 2.06, "centre's_neighbours": [{"atoms": "Si2–O6", "group": "O(Si), which leaves", "length_ang": 1.593, "bond_order": 0.78, "charge": -1.02, "hydrogen_bonds_accepted": 0}, {"atoms": "Si2–F1", "group": "F", "length_ang": 1.599, "bond_order": 0.64, "charge": -0.58, "hydrogen_bonds_accepted": 0, "angle_from_the_leaving_atom": 112}, {"atoms": "Si2–F3", "group": "F", "length_ang": 1.606, "bond_order": 0.62, "charge": -0.59, "hydrogen_bonds_accepted": 0, "angle_from_the_leaving_atom": 106}, {"atoms": "Si2–O4", "group": "O(Si)", "length_ang": 1.597, "bond_order": 0.77, "charge": -1.02, "hydrogen_bonds_accepted": 0, "angle_from_the_leaving_atom": 118}]}, {"point": "saddle 1", "what": "Between the two ends of its descents, Si2–F9 forms and H20 moves from F9 to O12.", "unstable_mode_per_cm": "163i", "that_mode_mostly_changes": ["Si2–F9", "F9–H20"], "free_energy_at_25_C_kJ_per_mol": {"ωB97M-V": 32.3, "PBE0-D3(BJ)": 39.5, "r²SCAN-D4": 25.3, "LC-ωPBE-D3(BJ)": 40.0, "ωB97M-V in C-PCM": 44.0}, "energy_without_thermal_terms_by_ωB97M-V_kJ_per_mol": -38.2, "centre": "Si2", "centre's_charge": 2.03, "centre's_neighbours": [{"atoms": "Si2–O6", "group": "O(Si), which leaves", "length_ang": 1.608, "bond_order": 0.76, "charge": -1.01, "hydrogen_bonds_accepted": 0}, {"atoms": "Si2–F1", "group": "F", "length_ang": 1.622, "bond_order": 0.6, "charge": -0.6, "hydrogen_bonds_accepted": 0, "angle_from_the_leaving_atom": 102}, {"atoms": "Si2–F3", "group": "F", "length_ang": 1.606, "bond_order": 0.62, "charge": -0.57, "hydrogen_bonds_accepted": 0, "angle_from_the_leaving_atom": 115}, {"atoms": "Si2–O4", "group": "O(Si)", "length_ang": 1.608, "bond_order": 0.76, "charge": -1.01, "hydrogen_bonds_accepted": 0, "angle_from_the_leaving_atom": 120}, {"atoms": "Si2–F9", "group": "F", "length_ang": 2.378, "bond_order": 0.14, "charge": -0.63, "hydrogen_bonds_accepted": 1, "angle_from_the_leaving_atom": 80}], "other_changing_bonds": [{"atoms": "F9–H20", "length_ang": 1.301, "bond_order": 0.28}, {"atoms": "O12–H20", "length_ang": 1.085, "bond_order": 0.56}]}, {"point": "intermediate 1", "what": "an adduct", "molecules": "Si₃H₆O₂F₃⁻ + 2 HF + 3 H₂O", "free_energy_at_25_C_kJ_per_mol": {"ωB97M-V": 3.5, "PBE0-D3(BJ)": 11.9, "r²SCAN-D4": -2.0, "LC-ωPBE-D3(BJ)": 12.4, "ωB97M-V in C-PCM": 13.4}, "energy_without_thermal_terms_by_ωB97M-V_kJ_per_mol": -75.4, "centre": "Si2", "centre's_charge": 1.99, "centre's_neighbours": [{"atoms": "Si2–O6", "group": "O(Si), which leaves", "length_ang": 1.671, "bond_order": 0.66, "charge": -1.01, "hydrogen_bonds_accepted": 1}, {"atoms": "Si2–F1", "group": "F", "length_ang": 1.638, "bond_order": 0.6, "charge": -0.6, "hydrogen_bonds_accepted": 0, "angle_from_the_leaving_atom": 119}, {"atoms": "Si2–F3", "group": "F", "length_ang": 1.72, "bond_order": 0.48, "charge": -0.63, "hydrogen_bonds_accepted": 0, "angle_from_the_leaving_atom": 91}, {"atoms": "Si2–O4", "group": "O(Si)", "length_ang": 1.651, "bond_order": 0.7, "charge": -1.02, "hydrogen_bonds_accepted": 0, "angle_from_the_leaving_atom": 120}, {"atoms": "Si2–F9", "group": "F", "length_ang": 1.715, "bond_order": 0.48, "charge": -0.61, "hydrogen_bonds_accepted": 1, "angle_from_the_leaving_atom": 90}]}, {"point": "saddle 2", "what": "Between the two ends of its descents, Si2–F8 forms, H20 moves from F10 to O11 and H25 moves from F8 to O12.", "unstable_mode_per_cm": "120i", "that_mode_mostly_changes": ["Si2–F8", "O12–H25"], "free_energy_at_25_C_kJ_per_mol": {"ωB97M-V": 24.9, "PBE0-D3(BJ)": 40.0, "r²SCAN-D4": 19.1, "LC-ωPBE-D3(BJ)": 37.7, "ωB97M-V in C-PCM": 37.9}, "energy_without_thermal_terms_by_ωB97M-V_kJ_per_mol": -51.4, "centre": "Si2", "centre's_charge": 1.96, "centre's_neighbours": [{"atoms": "Si2–O6", "group": "O(Si), which leaves", "length_ang": 1.73, "bond_order": 0.57, "charge": -1.0, "hydrogen_bonds_accepted": 1}, {"atoms": "Si2–F1", "group": "F", "length_ang": 1.671, "bond_order": 0.55, "charge": -0.62, "hydrogen_bonds_accepted": 0, "angle_from_the_leaving_atom": 163}, {"atoms": "Si2–F3", "group": "F", "length_ang": 1.683, "bond_order": 0.52, "charge": -0.62, "hydrogen_bonds_accepted": 0, "angle_from_the_leaving_atom": 90}, {"atoms": "Si2–O4", "group": "O(Si)", "length_ang": 1.678, "bond_order": 0.63, "charge": -1.03, "hydrogen_bonds_accepted": 0, "angle_from_the_leaving_atom": 100}, {"atoms": "Si2–F8", "group": "FH", "length_ang": 2.294, "bond_order": 0.18, "charge": -0.54, "hydrogen_bonds_accepted": 0, "angle_from_the_leaving_atom": 82}, {"atoms": "Si2–F9", "group": "F", "length_ang": 1.695, "bond_order": 0.5, "charge": -0.6, "hydrogen_bonds_accepted": 1, "angle_from_the_leaving_atom": 88}], "other_changing_bonds": [{"atoms": "F8–H25", "length_ang": 1.078, "bond_order": 0.47}, {"atoms": "F10–H20", "length_ang": 1.043, "bond_order": 0.52}, {"atoms": "O11–H20", "length_ang": 1.349, "bond_order": 0.3}, {"atoms": "O12–H25", "length_ang": 1.29, "bond_order": 0.35}], "other_imaginary_modes_counted_as_real_per_cm": ["12i"]}, {"point": "intermediate 2", "what": "an adduct", "molecules": "Si₃H₆O₂F₄²⁻ + HF + H₃O⁺ + 2 H₂O", "free_energy_at_25_C_kJ_per_mol": {"ωB97M-V": -3.0, "PBE0-D3(BJ)": 14.1, "r²SCAN-D4": -10.6, "LC-ωPBE-D3(BJ)": 9.5, "ωB97M-V in C-PCM": 12.3}, "energy_without_thermal_terms_by_ωB97M-V_kJ_per_mol": -91.1, "centre": "Si2", "centre's_charge": 1.95, "centre's_neighbours": [{"atoms": "Si2–O6", "group": "O(Si), which leaves", "length_ang": 1.803, "bond_order": 0.48, "charge": -0.95, "hydrogen_bonds_accepted": 1}, {"atoms": "Si2–F1", "group": "F", "length_ang": 1.698, "bond_order": 0.52, "charge": -0.64, "hydrogen_bonds_accepted": 0, "angle_from_the_leaving_atom": 91}, {"atoms": "Si2–F3", "group": "F", "length_ang": 1.73, "bond_order": 0.48, "charge": -0.61, "hydrogen_bonds_accepted": 1, "angle_from_the_leaving_atom": 179}, {"atoms": "Si2–O4", "group": "O(Si)", "length_ang": 1.791, "bond_order": 0.49, "charge": -0.97, "hydrogen_bonds_accepted": 1, "angle_from_the_leaving_atom": 90}, {"atoms": "Si2–F8", "group": "F", "length_ang": 1.687, "bond_order": 0.51, "charge": -0.64, "hydrogen_bonds_accepted": 0, "angle_from_the_leaving_atom": 89}, {"atoms": "Si2–F9", "group": "F", "length_ang": 1.71, "bond_order": 0.48, "charge": -0.63, "hydrogen_bonds_accepted": 0, "angle_from_the_leaving_atom": 90}]}, {"point": "saddle 3", "what": "Between the two ends of its descents, H21 moves from O11 to O6.", "unstable_mode_per_cm": "467i", "that_mode_mostly_changes": ["O6–H21", "O11–H21"], "free_energy_at_25_C_kJ_per_mol": {"ωB97M-V": -3.5, "PBE0-D3(BJ)": 10.7, "r²SCAN-D4": -13.1, "LC-ωPBE-D3(BJ)": 6.9, "ωB97M-V in C-PCM": 11.5}, "energy_without_thermal_terms_by_ωB97M-V_kJ_per_mol": -83.2, "note": "By ωB97M-V, with the thermal terms, it lies under a neighbouring minimum, and so is no barrier from that side.", "centre": "Si2", "centre's_charge": 1.95, "centre's_neighbours": [{"atoms": "Si2–O6", "group": "O(Si), which leaves", "length_ang": 1.845, "bond_order": 0.44, "charge": -0.92, "hydrogen_bonds_accepted": 1}, {"atoms": "Si2–F1", "group": "F", "length_ang": 1.71, "bond_order": 0.48, "charge": -0.62, "hydrogen_bonds_accepted": 0, "angle_from_the_leaving_atom": 88}, {"atoms": "Si2–F3", "group": "F", "length_ang": 1.695, "bond_order": 0.52, "charge": -0.64, "hydrogen_bonds_accepted": 0, "angle_from_the_leaving_atom": 178}, {"atoms": "Si2–O4", "group": "O(Si)", "length_ang": 1.753, "bond_order": 0.54, "charge": -1.01, "hydrogen_bonds_accepted": 1, "angle_from_the_leaving_atom": 90}, {"atoms": "Si2–F8", "group": "F", "length_ang": 1.702, "bond_order": 0.51, "charge": -0.64, "hydrogen_bonds_accepted": 0, "angle_from_the_leaving_atom": 88}, {"atoms": "Si2–F9", "group": "F", "length_ang": 1.72, "bond_order": 0.47, "charge": -0.6, "hydrogen_bonds_accepted": 1, "angle_from_the_leaving_atom": 88}], "other_changing_bonds": [{"atoms": "O6–H21", "length_ang": 1.242, "bond_order": 0.38}, {"atoms": "O11–H21", "length_ang": 1.177, "bond_order": 0.45}]}, {"point": "intermediate 3", "what": "an adduct", "molecules": "Si₃H₇O₂F₄⁻ + HF + 3 H₂O", "free_energy_at_25_C_kJ_per_mol": {"ωB97M-V": -6.7, "PBE0-D3(BJ)": 11.9, "r²SCAN-D4": -9.6, "LC-ωPBE-D3(BJ)": 6.3, "ωB97M-V in C-PCM": 5.2}, "energy_without_thermal_terms_by_ωB97M-V_kJ_per_mol": -92.6, "note": "It's the same molecule as intermediate 6, but for its conformer and any protons away from the centre, with a like group named as the one that leaves. So no saddle need be crossed between them.", "centre": "Si2", "centre's_charge": 1.96, "centre's_neighbours": [{"atoms": "Si2–O6", "group": "OH(Si), which leaves", "length_ang": 1.903, "bond_order": 0.38, "charge": -0.84, "hydrogen_bonds_accepted": 0}, {"atoms": "Si2–F1", "group": "F", "length_ang": 1.702, "bond_order": 0.49, "charge": -0.62, "hydrogen_bonds_accepted": 0, "angle_from_the_leaving_atom": 86}, {"atoms": "Si2–F3", "group": "F", "length_ang": 1.721, "bond_order": 0.49, "charge": -0.61, "hydrogen_bonds_accepted": 1, "angle_from_the_leaving_atom": 87}, {"atoms": "Si2–O4", "group": "O(Si)", "length_ang": 1.747, "bond_order": 0.54, "charge": -1.0, "hydrogen_bonds_accepted": 1, "angle_from_the_leaving_atom": 89}, {"atoms": "Si2–F8", "group": "F", "length_ang": 1.68, "bond_order": 0.53, "charge": -0.64, "hydrogen_bonds_accepted": 0, "angle_from_the_leaving_atom": 177}, {"atoms": "Si2–F9", "group": "F", "length_ang": 1.68, "bond_order": 0.52, "charge": -0.64, "hydrogen_bonds_accepted": 0, "angle_from_the_leaving_atom": 88}]}, {"point": "saddle 4", "what": "Between the two ends of its descents, Si2–O6 breaks.", "unstable_mode_per_cm": "40i", "that_mode_mostly_changes": ["Si2–O6"], "free_energy_at_25_C_kJ_per_mol": {"ωB97M-V": 6.7, "PBE0-D3(BJ)": 22.9, "r²SCAN-D4": 3.5, "LC-ωPBE-D3(BJ)": 22.8, "ωB97M-V in C-PCM": 18.4}, "energy_without_thermal_terms_by_ωB97M-V_kJ_per_mol": -70.9, "centre": "Si2", "centre's_charge": 2.01, "centre's_neighbours": [{"atoms": "Si2–O6", "group": "OH(Si), which leaves", "length_ang": 2.802, "bond_order": 0.07, "charge": -0.87, "hydrogen_bonds_accepted": 1}, {"atoms": "Si2–F1", "group": "F", "length_ang": 1.67, "bond_order": 0.55, "charge": -0.62, "hydrogen_bonds_accepted": 0, "angle_from_the_leaving_atom": 79}, {"atoms": "Si2–F3", "group": "F", "length_ang": 1.658, "bond_order": 0.56, "charge": -0.62, "hydrogen_bonds_accepted": 0, "angle_from_the_leaving_atom": 75}, {"atoms": "Si2–O4", "group": "O(Si)", "length_ang": 1.651, "bond_order": 0.67, "charge": -1.03, "hydrogen_bonds_accepted": 0, "angle_from_the_leaving_atom": 179}, {"atoms": "Si2–F8", "group": "F", "length_ang": 1.658, "bond_order": 0.57, "charge": -0.62, "hydrogen_bonds_accepted": 0, "angle_from_the_leaving_atom": 75}, {"atoms": "Si2–F9", "group": "F", "length_ang": 1.708, "bond_order": 0.5, "charge": -0.6, "hydrogen_bonds_accepted": 1, "angle_from_the_leaving_atom": 83}]}, {"point": "the products' complex", "molecules": "Si₂H₃OF₄⁻ + SiH₄O + HF + 3 H₂O", "free_energy_at_25_C_kJ_per_mol": {"ωB97M-V": -8.8, "PBE0-D3(BJ)": -0.1, "r²SCAN-D4": -12.0, "LC-ωPBE-D3(BJ)": 2.6, "ωB97M-V in C-PCM": 1.9}, "energy_without_thermal_terms_by_ωB97M-V_kJ_per_mol": -87.6, "centre": "Si2", "centre's_charge": 2.04, "centre's_neighbours": [{"atoms": "Si2–O6", "group": "OH(Si), which leaves", "length_ang": 4.412, "bond_order": 0, "charge": -0.9, "hydrogen_bonds_accepted": 1}, {"atoms": "Si2–F1", "group": "F", "length_ang": 1.709, "bond_order": 0.49, "charge": -0.61, "hydrogen_bonds_accepted": 1}, {"atoms": "Si2–F3", "group": "F", "length_ang": 1.633, "bond_order": 0.6, "charge": -0.6, "hydrogen_bonds_accepted": 0}, {"atoms": "Si2–O4", "group": "O(Si)", "length_ang": 1.644, "bond_order": 0.7, "charge": -1.03, "hydrogen_bonds_accepted": 0}, {"atoms": "Si2–F8", "group": "F", "length_ang": 1.692, "bond_order": 0.52, "charge": -0.64, "hydrogen_bonds_accepted": 0}, {"atoms": "Si2–F9", "group": "F", "length_ang": 1.645, "bond_order": 0.58, "charge": -0.58, "hydrogen_bonds_accepted": 1}]}], "barrier": {"at_25_C_kJ_per_mol": {"ωB97M-V": 32.3, "PBE0-D3(BJ)": 40.0, "r²SCAN-D4": 25.3, "LC-ωPBE-D3(BJ)": 40.0, "ωB97M-V in C-PCM": 44.0}, "range_over_the_methods_kJ_per_mol": 18.7, "that_range_as_percent_of_ωB97M-V's_barrier": 58, "by_ωB97M-V_it_runs": "from the separate reactants to saddle 1", "its_parts_by_ωB97M-V_kJ_per_mol": {"energy_in_a_vacuum": -75.3, "the_continuum": 37.0, "zero_point_energy": 8.1, "thermal_enthalpy": -3.1, "minus_T_times_entropy": 65.6}, "the_same_rise_by_the_structures'_B3LYP-D4_kJ_per_mol": 44.4}, "rates": [{"celsius": 25, "barrier_by_ωB97M-V_kJ_per_mol": 32.3, "log10_of_the_rate_per_second_with_1_mol_per_L_of_etchant": {"ωB97M-V": 7.1, "PBE0-D3(BJ)": 5.8, "r²SCAN-D4": 8.4, "LC-ωPBE-D3(BJ)": 5.8, "ωB97M-V in C-PCM": 5.1}, "log10_of_the_dilute_rate_constant_from_the_separate_reactants_by_ωB97M-V_L_per_mol_s": 7.1}, {"celsius": 80, "barrier_by_ωB97M-V_kJ_per_mol": 44.1, "log10_of_the_rate_per_second_with_1_mol_per_L_of_etchant": {"ωB97M-V": 6.3, "PBE0-D3(BJ)": 5.2, "r²SCAN-D4": 7.4, "LC-ωPBE-D3(BJ)": 5.2, "ωB97M-V in C-PCM": 4.6}}], "another_path": {"mechanism": "associative: the centre takes a new group, and the bond breaks afterwards", "points": ["the reactants' complex", "saddle 1", "intermediate 1", {"point": "saddle 5", "what": "Between the two ends of its descents, Si2–O12 forms.", "unstable_mode_per_cm": "73i", "that_mode_mostly_changes": ["Si2–O12"], "free_energy_at_25_C_kJ_per_mol": {"ωB97M-V": 30.9, "PBE0-D3(BJ)": 43.7, "r²SCAN-D4": 26.7, "LC-ωPBE-D3(BJ)": 40.7, "ωB97M-V in C-PCM": 45.2}, "energy_without_thermal_terms_by_ωB97M-V_kJ_per_mol": -43.8, "centre": "Si2", "centre's_charge": 1.98, "centre's_neighbours": [{"atoms": "Si2–O6", "group": "O(Si), which leaves", "length_ang": 1.709, "bond_order": 0.6, "charge": -0.98, "hydrogen_bonds_accepted": 1}, {"atoms": "Si2–F1", "group": "F", "length_ang": 1.655, "bond_order": 0.58, "charge": -0.61, "hydrogen_bonds_accepted": 0, "angle_from_the_leaving_atom": 146}, {"atoms": "Si2–F3", "group": "F", "length_ang": 1.692, "bond_order": 0.52, "charge": -0.62, "hydrogen_bonds_accepted": 0, "angle_from_the_leaving_atom": 89}, {"atoms": "Si2–O4", "group": "O(Si)", "length_ang": 1.654, "bond_order": 0.67, "charge": -1.03, "hydrogen_bonds_accepted": 0, "angle_from_the_leaving_atom": 108}, {"atoms": "Si2–F9", "group": "F", "length_ang": 1.704, "bond_order": 0.5, "charge": -0.61, "hydrogen_bonds_accepted": 1, "angle_from_the_leaving_atom": 88}, {"atoms": "Si2–O12", "group": "OH₂", "length_ang": 2.91, "bond_order": 0.07, "charge": -0.8, "hydrogen_bonds_accepted": 0, "angle_from_the_leaving_atom": 75}]}, {"point": "intermediate 4", "what": "an adduct", "molecules": "Si₃H₈O₃F₃⁻ + 2 HF + 2 H₂O", "free_energy_at_25_C_kJ_per_mol": {"ωB97M-V": 18.5, "PBE0-D3(BJ)": 36.3, "r²SCAN-D4": 14.1, "LC-ωPBE-D3(BJ)": 29.6, "ωB97M-V in C-PCM": 30.2}, "energy_without_thermal_terms_by_ωB97M-V_kJ_per_mol": -69.6, "centre": "Si2", "centre's_charge": 1.93, "centre's_neighbours": [{"atoms": "Si2–O6", "group": "O(Si), which leaves", "length_ang": 1.748, "bond_order": 0.55, "charge": -1.01, "hydrogen_bonds_accepted": 1}, {"atoms": "Si2–F1", "group": "F", "length_ang": 1.705, "bond_order": 0.5, "charge": -0.62, "hydrogen_bonds_accepted": 0, "angle_from_the_leaving_atom": 177}, {"atoms": "Si2–F3", "group": "F", "length_ang": 1.69, "bond_order": 0.52, "charge": -0.64, "hydrogen_bonds_accepted": 0, "angle_from_the_leaving_atom": 92}, {"atoms": "Si2–O4", "group": "O(Si)", "length_ang": 1.782, "bond_order": 0.5, "charge": -0.96, "hydrogen_bonds_accepted": 1, "angle_from_the_leaving_atom": 90}, {"atoms": "Si2–F9", "group": "F", "length_ang": 1.691, "bond_order": 0.52, "charge": -0.62, "hydrogen_bonds_accepted": 0, "angle_from_the_leaving_atom": 92}, {"atoms": "Si2–O12", "group": "OH₂", "length_ang": 1.901, "bond_order": 0.4, "charge": -0.7, "hydrogen_bonds_accepted": 0, "angle_from_the_leaving_atom": 90}]}, {"point": "saddle 6", "what": "Between the two ends of its descents, H21 moves from F10 to F8 and H25 moves from O13 to O6.", "unstable_mode_per_cm": "561i", "that_mode_mostly_changes": ["O6–H25", "O13–H25"], "free_energy_at_25_C_kJ_per_mol": {"ωB97M-V": 21.9, "PBE0-D3(BJ)": 35.5, "r²SCAN-D4": 13.5, "LC-ωPBE-D3(BJ)": 28.8, "ωB97M-V in C-PCM": 35.2}, "energy_without_thermal_terms_by_ωB97M-V_kJ_per_mol": -57.5, "centre": "Si2", "centre's_charge": 1.94, "centre's_neighbours": [{"atoms": "Si2–O6", "group": "O(Si), which leaves", "length_ang": 1.845, "bond_order": 0.44, "charge": -0.91, "hydrogen_bonds_accepted": 1}, {"atoms": "Si2–F1", "group": "F", "length_ang": 1.688, "bond_order": 0.53, "charge": -0.64, "hydrogen_bonds_accepted": 0, "angle_from_the_leaving_atom": 176}, {"atoms": "Si2–F3", "group": "F", "length_ang": 1.688, "bond_order": 0.52, "charge": -0.63, "hydrogen_bonds_accepted": 0, "angle_from_the_leaving_atom": 91}, {"atoms": "Si2–O4", "group": "O(Si)", "length_ang": 1.71, "bond_order": 0.59, "charge": -1.04, "hydrogen_bonds_accepted": 0, "angle_from_the_leaving_atom": 90}, {"atoms": "Si2–F9", "group": "F", "length_ang": 1.698, "bond_order": 0.51, "charge": -0.63, "hydrogen_bonds_accepted": 0, "angle_from_the_leaving_atom": 87}, {"atoms": "Si2–O12", "group": "OH₂", "length_ang": 1.891, "bond_order": 0.4, "charge": -0.7, "hydrogen_bonds_accepted": 0, "angle_from_the_leaving_atom": 88}], "other_changing_bonds": [{"atoms": "O6–H25", "length_ang": 1.218, "bond_order": 0.4}, {"atoms": "F8–H21", "length_ang": 1.141, "bond_order": 0.41}, {"atoms": "F10–H21", "length_ang": 1.145, "bond_order": 0.41}, {"atoms": "O13–H25", "length_ang": 1.203, "bond_order": 0.43}]}, {"point": "intermediate 5", "what": "an adduct", "molecules": "Si₃H₉O₃F₃ + HF₂⁻ + 2 H₂O", "free_energy_at_25_C_kJ_per_mol": {"ωB97M-V": 20.3, "PBE0-D3(BJ)": 35.5, "r²SCAN-D4": 18.4, "LC-ωPBE-D3(BJ)": 28.6, "ωB97M-V in C-PCM": 28.9}, "energy_without_thermal_terms_by_ωB97M-V_kJ_per_mol": -64.1, "centre": "Si2", "centre's_charge": 1.95, "centre's_neighbours": [{"atoms": "Si2–O6", "group": "OH(Si), which leaves", "length_ang": 1.886, "bond_order": 0.39, "charge": -0.84, "hydrogen_bonds_accepted": 0}, {"atoms": "Si2–F1", "group": "F", "length_ang": 1.679, "bond_order": 0.53, "charge": -0.64, "hydrogen_bonds_accepted": 0, "angle_from_the_leaving_atom": 87}, {"atoms": "Si2–F3", "group": "F", "length_ang": 1.68, "bond_order": 0.53, "charge": -0.63, "hydrogen_bonds_accepted": 0, "angle_from_the_leaving_atom": 178}, {"atoms": "Si2–O4", "group": "O(Si)", "length_ang": 1.707, "bond_order": 0.57, "charge": -1.03, "hydrogen_bonds_accepted": 0, "angle_from_the_leaving_atom": 85}, {"atoms": "Si2–F9", "group": "F", "length_ang": 1.682, "bond_order": 0.53, "charge": -0.64, "hydrogen_bonds_accepted": 0, "angle_from_the_leaving_atom": 90}, {"atoms": "Si2–O12", "group": "OH₂", "length_ang": 1.872, "bond_order": 0.41, "charge": -0.71, "hydrogen_bonds_accepted": 0, "angle_from_the_leaving_atom": 88}]}, {"point": "saddle 7", "what": "Between the two ends of its descents, Si2–O6 breaks.", "unstable_mode_per_cm": "57i", "that_mode_mostly_changes": ["Si2–O6"], "free_energy_at_25_C_kJ_per_mol": {"ωB97M-V": 31.4, "PBE0-D3(BJ)": 42.9, "r²SCAN-D4": 25.9, "LC-ωPBE-D3(BJ)": 42.4, "ωB97M-V in C-PCM": 39.6}, "energy_without_thermal_terms_by_ωB97M-V_kJ_per_mol": -43.6, "centre": "Si2", "centre's_charge": 2.01, "centre's_neighbours": [{"atoms": "Si2–O6", "group": "OH(Si), which leaves", "length_ang": 3.028, "bond_order": 0.05, "charge": -0.91, "hydrogen_bonds_accepted": 0}, {"atoms": "Si2–F1", "group": "F", "length_ang": 1.667, "bond_order": 0.54, "charge": -0.63, "hydrogen_bonds_accepted": 0, "angle_from_the_leaving_atom": 83}, {"atoms": "Si2–F3", "group": "F", "length_ang": 1.649, "bond_order": 0.58, "charge": -0.59, "hydrogen_bonds_accepted": 0, "angle_from_the_leaving_atom": 70}, {"atoms": "Si2–O4", "group": "O(Si)", "length_ang": 1.646, "bond_order": 0.68, "charge": -1.03, "hydrogen_bonds_accepted": 0, "angle_from_the_leaving_atom": 179}, {"atoms": "Si2–F9", "group": "F", "length_ang": 1.678, "bond_order": 0.53, "charge": -0.63, "hydrogen_bonds_accepted": 0, "angle_from_the_leaving_atom": 82}, {"atoms": "Si2–O12", "group": "OH₂", "length_ang": 1.751, "bond_order": 0.54, "charge": -0.72, "hydrogen_bonds_accepted": 0, "angle_from_the_leaving_atom": 73}]}, "the products' complex"], "barrier_at_25_C_kJ_per_mol": {"ωB97M-V": 32.3, "PBE0-D3(BJ)": 43.7, "r²SCAN-D4": 28.7, "LC-ωPBE-D3(BJ)": 42.4, "ωB97M-V in C-PCM": 45.2}}, "other_minima": [{"point": "intermediate 6", "what": "an adduct", "molecules": "Si₃H₇O₂F₄⁻ + HF + 3 H₂O", "free_energy_at_25_C_kJ_per_mol": {"ωB97M-V": -7.5, "PBE0-D3(BJ)": 9.5, "r²SCAN-D4": -11.4, "LC-ωPBE-D3(BJ)": 3.9, "ωB97M-V in C-PCM": 6.1}, "energy_without_thermal_terms_by_ωB97M-V_kJ_per_mol": -95.3, "note": "It's the same molecule as intermediate 3, but for its conformer and any protons away from the centre, with a like group named as the one that leaves. So no saddle need be crossed between them.", "centre": "Si2", "centre's_charge": 1.96, "centre's_neighbours": [{"atoms": "Si2–O6", "group": "O(Si), which leaves", "length_ang": 1.74, "bond_order": 0.55, "charge": -1.01, "hydrogen_bonds_accepted": 1}, {"atoms": "Si2–F1", "group": "F", "length_ang": 1.701, "bond_order": 0.51, "charge": -0.62, "hydrogen_bonds_accepted": 0, "angle_from_the_leaving_atom": 172}, {"atoms": "Si2–F3", "group": "F", "length_ang": 1.679, "bond_order": 0.54, "charge": -0.64, "hydrogen_bonds_accepted": 0, "angle_from_the_leaving_atom": 95}, {"atoms": "Si2–O4", "group": "OH(Si)", "length_ang": 1.912, "bond_order": 0.38, "charge": -0.84, "hydrogen_bonds_accepted": 0, "angle_from_the_leaving_atom": 88}, {"atoms": "Si2–F8", "group": "F", "length_ang": 1.698, "bond_order": 0.5, "charge": -0.64, "hydrogen_bonds_accepted": 0, "angle_from_the_leaving_atom": 91}, {"atoms": "Si2–F9", "group": "F", "length_ang": 1.709, "bond_order": 0.49, "charge": -0.61, "hydrogen_bonds_accepted": 1, "angle_from_the_leaving_atom": 90}]}], "net_reaction": {"about": "That bond's reaction with the neutral reagent, between separate molecules in the continuum with no explicit water, each at 1 mol/L but for water, which is pure. Against eight measured equilibria, ωB97M-V's net reactions are 28 kJ/mol (109%) too favourable for the four in which HF replaces a borate's OH, and 6 (47%) off on average for the rest. Against the NBS tables (Wagman et al., J. Phys. Chem. Ref. Data 11, Suppl. 2, 1982), ωB97M-V in SMD hydrates a lone HF 14 kJ/mol (43%) too weakly, and a water 4 kJ/mol (16%) too strongly, which by itself makes the side with HF too high.", "smiles": "F + F[Si](F)(O[SiH3])O[SiH3] >> F[Si](F)(F)O[SiH3] + O[SiH3]", "free_energy_at_25_C_kJ_per_mol": {"ωB97M-V": -13.7, "PBE0-D3(BJ)": -11.6, "r²SCAN-D4": -17.3, "LC-ωPBE-D3(BJ)": -9.1, "CCSD(T)": -13.4, "ωB97M-V in C-PCM": -10.6}, "energy_without_thermal_terms_by_ωB97M-V_kJ_per_mol": -11.5}, "other_saddles_or_held_points": {"about": "These are the structures' own B3LYP-D4 energies, with no thermal terms, above the reactants' complex. None is on the paths above.", "list": [{"between": ["intermediate 6", "intermediate 2"], "is_a_saddle": true, "energy_kJ_per_mol": -20.1, "changing_bonds_ang": ["O–H 1.17", "O–H 1.25"]}, {"between": ["the products' complex", "intermediate 2"], "is_a_saddle": true, "energy_kJ_per_mol": 6.9, "changing_bonds_ang": ["Si–O 2.82", "O–H 1.04", "F–H 1.42"]}, {"between": ["intermediate 6", "intermediate 1"], "is_a_saddle": true, "energy_kJ_per_mol": 14.0, "changing_bonds_ang": ["Si–F 2.32", "O–H 1.44", "F–H 1.06", "F–H 1.00", "O–H 1.32"]}, {"between": ["intermediate 3", "intermediate 1"], "is_a_saddle": true, "energy_kJ_per_mol": 19.6, "changing_bonds_ang": ["Si–F 2.12", "F–H 1.10", "F–H 1.06", "O–H 1.31", "O–H 1.26"]}]}, "starts_in_the_search": 8781, "series": ["Si–OSiH₃, with F or OSiH₃ on the centre, in which what changes is the number of OSiH₃ groups on the centre", "Si(OSiH₃)–OSiH₃, with OH or F on the centre, in which what changes is the number of F groups on the centre", "Si(OSiH₃)F₂–OSiH₃ with each etchant"], "structures_ang": {"the separate cluster": ["F 0.261 2.665 0.626", "Si -0.542 1.388 0.104", "F -1.991 1.951 -0.260", "O 0.155 0.840 -1.214", "Si 0.895 -0.224 -2.245", "O -0.681 0.331 1.283", "Si -0.407 -1.057 2.145", "H 0.279 -0.064 -3.579", "H 0.693 -1.600 -1.737", "H 2.336 0.105 -2.293", "H 0.588 -1.880 1.422", "H 0.105 -0.674 3.479", "H -1.691 -1.781 2.269"], "the reactants' complex": ["F 0.739 2.084 -2.603", "Si 1.433 2.410 -1.200", "F 1.928 3.925 -1.404", "O 2.762 1.551 -0.985", "Si 3.471 0.085 -0.673", "O 0.377 2.451 -0.009", "Si -0.585 1.601 1.059", "F -2.295 0.046 2.935", "F 0.574 -0.266 -0.965", "F -1.208 -0.716 -2.337", "O -2.075 -1.950 1.601", "O 0.499 -2.235 0.800", "O -3.271 -1.545 -0.811", "H 4.920 0.368 -0.550", "H 2.975 -0.471 0.602", "H 3.254 -0.851 -1.795", "H 0.257 0.636 1.788", "H -1.684 0.971 0.309", "H -1.113 2.628 1.985", "H 0.585 -1.491 0.152", "H -0.362 -0.491 -1.702", "H -2.541 -1.806 0.735", "H -2.201 -0.804 2.368", "H 1.134 -2.027 1.501", "H -1.118 -2.073 1.355", "H -2.549 -1.217 -1.397", "H -3.903 -0.812 -0.760"], "saddle 1": ["F 0.882 2.891 -2.592", "Si 0.078 2.083 -1.439", "F -0.409 0.831 -2.319", "O -1.077 3.135 -1.056", "Si -2.394 3.302 -0.057", "O 1.257 1.752 -0.397", "Si 1.516 1.117 1.116", "F 2.651 -2.632 -0.665", "F -1.139 0.842 0.184", "F 2.115 -3.262 1.464", "O -0.390 -2.687 2.036", "O -1.285 -1.521 -0.108", "O 0.451 -2.004 -1.972", "H -2.008 3.223 1.367", "H -2.903 4.667 -0.335", "H -3.455 2.328 -0.390", "H 0.713 1.824 2.136", "H 2.954 1.358 1.387", "H 1.264 -0.336 1.139", "H -1.229 -0.447 0.037", "H 2.391 -2.944 0.399", "H 0.554 -2.936 1.849", "H -0.846 -3.523 2.220", "H -0.614 -1.746 -0.842", "H -0.956 -1.981 0.737", "H 0.567 -1.130 -2.378", "H 1.310 -2.206 -1.520"], "intermediate 1": ["F -1.320 -2.675 1.860", "Si -0.657 -1.292 1.284", "F -0.226 -0.883 2.898", "O 0.919 -1.269 0.794", "Si 2.354 -0.915 1.528", "O -1.601 0.081 1.164", "Si -2.089 1.169 2.322", "F 2.183 -0.514 -2.495", "F -1.154 -1.769 -0.286", "F -1.619 0.600 -3.265", "O -1.125 1.560 -1.147", "O -0.003 -1.479 -2.685", "O 1.544 1.670 -0.972", "H 3.405 -1.007 0.488", "H 2.351 0.452 2.099", "H 2.653 -1.895 2.601", "H -3.038 2.082 1.642", "H -0.947 1.956 2.840", "H -2.783 0.481 3.435", "H -1.418 1.031 -2.319", "H -1.386 0.957 -0.414", "H -0.130 1.635 -1.079", "H 1.868 0.923 -1.522", "H -0.596 -0.776 -3.042", "H 1.240 -0.943 -2.575", "H 1.928 2.465 -1.372", "H -0.354 -1.646 -1.780"], "saddle 2": ["F 1.595 -1.701 1.856", "Si 0.588 -0.435 1.439", "F 1.518 0.575 2.412", "O -0.655 -0.772 2.515", "Si -2.227 -0.326 2.594", "O -0.084 0.950 0.650", "Si 0.180 2.554 0.931", "F 2.331 -0.020 0.007", "F 0.039 -1.370 0.136", "F 0.053 0.936 -3.287", "O -1.541 0.606 -1.534", "O 2.101 -0.509 -2.298", "O 1.001 -2.920 -1.880", "H -2.375 1.122 2.897", "H -2.943 -0.611 1.323", "H -2.867 -1.103 3.685", "H 1.581 2.953 0.656", "H -0.175 2.946 2.316", "H -0.709 3.286 -0.007", "H -0.657 0.786 -2.538", "H -1.907 -0.291 -1.574", "H -1.021 0.654 -0.679", "H 0.559 -2.523 -1.100", "H 1.400 0.057 -2.699", "H 2.208 -0.223 -1.045", "H 0.281 -3.188 -2.471", "H 1.727 -1.433 -2.304"], "intermediate 2": ["F -0.844 2.693 -0.722", "Si -0.421 1.268 0.097", "F -1.984 1.242 0.836", "O 0.008 -0.223 0.992", "Si 0.916 -0.357 2.361", "O 1.209 1.273 -0.674", "Si 2.405 2.406 -0.536", "F -1.001 0.327 -1.177", "F 0.194 2.201 1.392", "F 1.783 -0.736 -1.847", "O -1.240 -2.253 0.245", "O -0.107 -2.686 -2.031", "O -3.493 -0.968 0.354", "H 0.260 0.258 3.542", "H 1.060 -1.813 2.621", "H 2.268 0.226 2.197", "H 1.878 3.781 -0.702", "H 3.116 2.317 0.762", "H 3.378 2.126 -1.622", "H 1.510 0.129 -1.335", "H -0.890 -2.461 -0.693", "H -2.186 -1.888 0.186", "H -0.682 -1.416 0.566", "H 0.565 -1.966 -2.029", "H -0.666 -2.511 -2.805", "H -3.993 -0.864 -0.470", "H -3.042 -0.104 0.496"], "saddle 3": ["F -0.742 -1.142 2.346", "Si 0.511 -0.689 1.274", "F 1.660 -0.699 2.520", "O 0.175 1.014 1.524", "Si -0.876 1.725 2.557", "O -0.722 -0.726 -0.097", "Si -2.175 -1.533 -0.085", "F 0.838 -2.329 0.959", "F 1.708 -0.253 0.118", "F 1.182 -0.478 -3.654", "O -0.397 0.819 -1.928", "O 2.407 -1.669 -1.973", "O 0.933 2.587 -0.541", "H -2.294 1.402 2.250", "H -0.612 1.371 3.976", "H -0.703 3.194 2.409", "H -2.667 -1.495 -1.485", "H -3.174 -0.869 0.783", "H -2.007 -2.942 0.334", "H 0.173 0.396 -2.616", "H -0.538 0.057 -1.043", "H 0.127 1.585 -1.528", "H 0.491 3.441 -0.419", "H 1.716 -1.026 -2.953", "H 2.157 -1.218 -1.125", "H 0.729 2.063 0.280", "H 2.103 -2.587 -1.885"], "intermediate 3": ["F -0.397 -0.127 2.469", "Si 0.441 0.643 1.203", "F -0.561 2.026 1.409", "O 1.360 -0.811 0.894", "Si 1.929 -1.969 1.905", "O -0.928 -0.036 0.069", "Si -2.041 -1.238 0.457", "F 1.587 1.289 2.248", "F 1.111 1.364 -0.159", "F 0.844 0.187 -3.314", "O -1.348 1.233 -2.056", "O -0.979 3.614 -0.777", "O 1.557 -1.436 -1.684", "H 2.937 -2.757 1.151", "H 2.579 -1.389 3.107", "H 0.864 -2.900 2.358", "H -1.327 -2.438 0.929", "H -2.748 -1.524 -0.812", "H -3.007 -0.759 1.468", "H -0.572 1.010 -2.614", "H -1.092 0.492 -0.824", "H -1.222 2.168 -1.754", "H 1.459 -1.159 -0.726", "H 1.138 -0.496 -2.604", "H -0.823 3.130 0.064", "H 1.028 -2.244 -1.778", "H -1.788 4.127 -0.628"], "saddle 4": ["F -0.935 -0.303 2.637", "Si 0.190 0.427 1.643", "F -0.960 1.549 1.233", "O 1.113 1.171 2.792", "Si 2.426 2.154 2.840", "O -1.426 -0.844 -0.260", "Si -2.880 -1.354 0.360", "F 0.895 -1.056 1.422", "F 1.051 0.943 0.261", "F 0.782 0.567 -3.624", "O -1.540 0.934 -2.229", "O 1.927 -0.516 -1.834", "O 0.387 -2.644 -1.285", "H 2.704 2.465 4.262", "H 3.612 1.488 2.246", "H 2.170 3.419 2.106", "H -3.584 -0.268 1.081", "H -2.589 -2.479 1.273", "H -3.757 -1.828 -0.743", "H -0.728 0.865 -2.779", "H -1.455 -0.159 -0.991", "H -1.526 1.837 -1.873", "H -0.312 -2.066 -0.893", "H 1.308 0.086 -2.849", "H 1.712 0.019 -1.037", "H -0.020 -3.034 -2.074", "H 1.437 -1.374 -1.684"], "the products' complex": ["F 1.810 -1.313 1.853", "Si 0.274 -0.966 2.515", "F 0.592 -2.045 3.699", "O -0.468 -1.418 1.120", "Si -2.033 -1.527 0.601", "O -0.687 1.060 -1.285", "Si -2.106 1.778 -1.732", "F -1.185 -0.578 3.280", "F 0.761 0.594 2.705", "F 3.352 1.402 -0.655", "O 2.741 -0.899 -0.640", "O 0.671 -1.045 -2.318", "O 0.973 2.257 0.389", "H -2.768 -2.536 1.402", "H -2.735 -0.227 0.696", "H -1.991 -1.966 -0.812", "H -1.874 2.844 -2.742", "H -2.953 0.720 -2.328", "H -2.790 2.380 -0.560", "H 3.095 0.378 -0.657", "H 0.111 -0.304 -1.976", "H 2.387 -1.090 0.257", "H 0.924 1.797 1.246", "H 1.865 2.037 0.041", "H 0.135 -1.844 -2.194", "H -0.071 1.522 -0.640", "H 1.968 -1.012 -1.266"], "saddle 5": ["F 1.774 -2.514 0.220", "Si 0.347 -1.686 0.085", "F -0.071 -2.749 -1.164", "O -0.669 -2.318 1.228", "Si -1.371 -1.806 2.619", "O -0.503 -0.449 -0.732", "Si -1.384 -0.562 -2.139", "F 0.445 3.318 -1.261", "F 1.050 -0.481 1.061", "F 1.502 1.875 -2.740", "O 0.428 1.712 2.582", "O 2.233 -0.642 -1.869", "O -0.783 1.928 0.304", "H -2.380 -2.817 3.015", "H -2.042 -0.497 2.420", "H -0.370 -1.670 3.707", "H -0.542 -0.925 -3.299", "H -1.940 0.796 -2.353", "H -2.507 -1.519 -2.002", "H -0.333 1.954 1.217", "H 3.004 -0.525 -1.297", "H 1.146 2.348 2.727", "H 0.865 0.888 2.290", "H 1.030 2.527 -2.081", "H -0.657 0.984 -0.050", "H 1.982 0.266 -2.136", "H -0.255 2.560 -0.350"], "intermediate 4": ["F -0.170 2.627 -1.018", "Si -0.033 1.389 0.146", "F -1.356 2.039 0.972", "O 1.215 0.638 -0.881", "Si 1.890 1.308 -2.241", "O 0.075 0.055 1.271", "Si 1.199 -0.202 2.443", "F -3.709 -0.148 0.289", "F 1.090 2.301 1.024", "F 1.832 -1.670 -0.547", "O -2.200 -1.214 1.817", "O -1.302 0.407 -0.873", "O -0.741 -2.109 -1.377", "H 2.517 2.620 -1.962", "H 2.949 0.358 -2.664", "H 0.914 1.438 -3.348", "H 1.018 0.722 3.593", "H 2.589 -0.069 1.945", "H 1.000 -1.589 2.935", "H 0.204 -2.164 -1.124", "H -2.214 0.387 -0.506", "H -2.083 -2.152 1.599", "H -3.106 -0.645 0.968", "H -1.071 -0.550 -1.097", "H -1.327 -0.770 1.600", "H 1.583 -0.681 -0.642", "H -0.764 -2.326 -2.322"], "saddle 6": ["F 1.832 -2.613 -0.057", "Si 0.820 -1.375 -0.598", "F 1.520 -1.365 -2.134", "O 1.832 -0.147 0.027", "Si 2.842 0.946 -0.627", "O -0.395 -0.088 -1.119", "Si -1.530 -0.234 -2.334", "F -3.144 0.915 1.107", "F -0.339 -2.520 -1.075", "F -2.590 -1.297 1.260", "O 0.564 0.776 2.626", "O -0.034 -1.403 1.090", "O -0.777 1.706 0.459", "H 4.064 0.316 -1.198", "H 2.195 1.742 -1.705", "H 3.268 1.882 0.446", "H -0.919 -0.812 -3.549", "H -2.691 -1.051 -1.915", "H -1.995 1.146 -2.614", "H -0.236 1.509 1.268", "H -2.890 -0.195 1.183", "H 1.501 1.000 2.748", "H 0.151 0.886 3.497", "H 0.256 -0.677 1.698", "H -0.544 0.830 -0.332", "H -1.038 -1.404 1.108", "H -1.723 1.527 0.739"], "intermediate 5": ["F 0.135 -0.542 -2.423", "Si -1.004 -0.268 -1.220", "F -1.930 -1.597 -1.668", "O -1.920 0.087 0.176", "Si -3.389 -0.311 0.761", "O 0.070 1.180 -0.666", "Si -0.402 2.286 0.528", "F 2.571 -1.131 2.330", "F -1.874 0.776 -2.213", "F 0.287 -1.297 2.366", "O 2.512 1.231 -1.350", "O 0.071 -1.385 -0.171", "O 2.746 -1.270 -0.323", "H -3.659 0.555 1.936", "H -4.465 -0.097 -0.243", "H -3.438 -1.730 1.199", "H -1.700 2.891 0.185", "H -0.399 1.685 1.875", "H 0.658 3.321 0.462", "H 2.840 -1.255 0.661", "H 1.469 -1.207 2.377", "H 2.655 1.249 -2.309", "H 2.759 0.318 -1.059", "H 0.021 -1.309 0.831", "H 1.044 1.228 -1.014", "H 1.044 -1.410 -0.386", "H 3.298 -2.001 -0.643"], "saddle 7": ["F 1.137 -1.572 1.026", "Si 1.628 -0.225 0.174", "F 2.045 0.494 1.597", "O 2.974 -0.889 -0.503", "Si 4.094 -0.452 -1.626", "O -0.813 1.009 1.473", "Si -0.638 1.071 3.113", "F -0.773 1.011 -2.490", "F 1.711 1.275 -0.573", "F -2.977 1.393 -1.956", "O -1.627 -2.174 -0.354", "O 0.265 -0.539 -0.880", "O -3.070 0.015 0.327", "H 3.443 -0.120 -2.918", "H 5.002 -1.607 -1.819", "H 4.881 0.717 -1.163", "H -0.159 -0.217 3.676", "H -1.942 1.393 3.754", "H 0.337 2.138 3.428", "H -3.172 0.550 -0.497", "H -0.439 -1.257 -0.673", "H -1.974 -2.598 -1.154", "H -2.298 -1.491 -0.102", "H -0.119 0.149 -1.545", "H -3.914 0.069 0.799", "H -1.949 1.223 -2.215", "H -1.651 0.634 1.102"], "intermediate 6": ["F -1.326 2.792 0.080", "Si -1.476 1.103 -0.051", "F -3.056 1.215 -0.606", "O 0.334 1.089 0.563", "Si 1.324 2.453 0.699", "O -1.402 -0.633 -0.137", "Si -2.176 -1.747 0.794", "F -1.978 1.024 1.570", "F -0.860 1.211 -1.641", "F 1.910 -2.721 -0.017", "O 0.484 -1.781 -1.644", "O 1.456 0.452 -2.795", "O 1.301 -0.896 1.830", "H 2.655 1.910 1.055", "H 1.389 3.142 -0.603", "H 0.853 3.353 1.771", "H -2.000 -3.060 0.124", "H -1.594 -1.846 2.157", "H -3.628 -1.464 0.916", "H -0.244 -1.327 -1.129", "H 1.548 -1.627 1.212", "H 0.957 -1.041 -2.112", "H 1.264 -2.295 -0.788", "H 0.692 0.910 -2.383", "H 2.241 0.827 -2.366", "H 0.666 -1.284 2.453", "H 0.666 0.241 1.047"]}, "run_times": ["search by a learned potential (OrbMol-v2) plus a model of solvation (27 atoms): 707 s on 32 vCPUs (AMD EPYC).", "convergence of saddles, with the descents to their ends, by B3LYP-D4 in C-PCM water, in PySCF, 11 runs (27 atoms): 362 to 2,069 s each on 16 vCPUs (AMD EPYC, Intel Xeon).", "relaxation of the lowest candidates by B3LYP-D4 in C-PCM water, in PySCF, 11 runs (27 atoms): 98 to 527 s each on 16 vCPUs (AMD EPYC, Intel Xeon).", "vibrations by B3LYP-D4 in C-PCM water, in PySCF, 17 runs (27 atoms): 401 to 933 s each on 32 vCPUs (AMD EPYC, Intel Xeon).", "def2-TZVPD single points in PySCF, in four functionals in SMD water, and in ωB97M-V also in C-PCM and a vacuum, 20 runs (27 atoms): 456 to 982 s each on 8 vCPUs (AMD EPYC, Intel Xeon).", "search by a learned potential (OrbMol-v2) plus a model of solvation, 3 runs (13 to 14 atoms): 125 to 416 s each on 16 vCPUs (AMD EPYC).", "relaxation of the lowest candidates by B3LYP-D4 in C-PCM water, in PySCF, 9 runs (2 to 14 atoms): 12 to 272 s each on 4 vCPUs (AMD EPYC).", "vibrations by B3LYP-D4 in C-PCM water, in PySCF (13 atoms): 110 s on 16 vCPUs (Intel Xeon).", "vibrations by B3LYP-D4 in C-PCM water, in PySCF, 5 runs (2 to 14 atoms): 7 to 282 s each on 4 vCPUs (AMD EPYC).", "def2-TZVPD single points in PySCF, in four functionals in SMD water, and in ωB97M-V also in C-PCM and a vacuum, 6 runs (2 to 14 atoms): 11 to 206 s each on 4 vCPUs (AMD EPYC).", "search by a learned potential (OrbMol-v2) plus a model of solvation, 3 runs (2 to 9 atoms): 11 to 175 s each on 4 vCPUs (AMD EPYC)."]}